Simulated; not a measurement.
{"what": "Modifying a surface, as before an etch: NH₂ replaced by Br, on AlN(10-10), with one NH₂ on each top Al and one H on each top N", "coverage": "6 exchanges in the cell, which is 6.5 per nm², or 1 for each (1×1) cell of the unreconstructed face", "series": "The coverage changes, through 1, 2, 4 and 6 in the cell.", "method": "Plane-wave PAW DFT in our DFT code, with a smooth cutoff centred on 570 eV, a Γ-centred 2×2 mesh, a dipole correction, and Gaussian smearing of 0.02 eV, extrapolated to zero. Slabs and gases were relaxed in r²SCAN+rVV10. RPBE, rev-vdW-DF2 and HSE06 are single points on the r²SCAN+rVV10 structures and lattice, and of those only rev-vdW-DF2 has dispersion. The cell keeps the untreated lattice, so a modified layer can be strained. Energies have no zero-point, thermal or spin–orbit terms, and none is a barrier. Each slab's energy had a search for lower electronic states, spin-polarised ones included (a lighter one in HSE06). Each gas is the lowest of a few shapes, in each functional's own lowest spin, which needn't be the measured ground state.", "starting_surface": "Al₄₈H₃₆N₆₀, over 92.6 Å². The slab was cut from the bulk crystal, with 4 bilayers and the same ending on its back. That and the lowest 2 bilayers are held. The best arrangements from annealing with the learned potential PET-MAD-S were at most 0.01 eV lower in DFT.", "search": "Basin hopping with short anneals, on the learned potentials PET-MAD-XS and PET-MAD-S (1.6), which have no spin, tried 13,070 structures, with the added atoms on the surface, in its bonds and beneath it. The lowest structures on like materials, from other starting surfaces and with other added elements were also tried here, first on a learned potential. The surface's own atoms could move, but none was added or lost beyond the exchange, which fixes only the net composition. A structure didn't count if a molecule had come off (but for a hydride that hydrogen bonds hold), if two like added atoms had bonded, if one lay among the held atoms, or if it stood over 6 Å above the starting top. DFT calculated 9 of them and relaxed 2, with PET-MAD-S choosing the optimiser's steps. The lowest in this cell needn't be the real surface's form, nor one that it can reach.", "known_errors": "This surface's values haven't been checked against measurements. On elemental metals, r²SCAN+rVV10 overbound 14 measured adatoms by a mean 12% of their bonds (0.41 eV), and RPBE erred by 5%. Against nine measured enthalpies of reactions among main-group gases, the bare electronic energies were off by a mean 2% (0.16 eV) in r²SCAN+rVV10, 8% in RPBE, 5% in rev-vdW-DF2 and 2% in HSE06. Against four of tungsten's fluorides, which also lack spin–orbit coupling, r²SCAN+rVV10 overbound by a mean 7% (0.9 eV). Removal energies haven't been checked against measurements, and aren't etch rates. They can jump by several eV between coverages, with how well the hole heals. Of about 1,600 whose remaining atoms another calculation also reached, a fifth were over 10% lower with the rest in its lowest known form. RPBE's removal energies can be far below the others'. In one test each on Si, TiN and HfO₂, relaxing the slabs in RPBE at its own volume raised them by 1, 5 and 19% (up to 0.65 eV), which closed under a fifth of that difference. A second search, twice as hard and from another seed, ended over 0.05 eV a cell above or below the first in 3 of 78 plain overlayers, and in 33 of 76 rebuilt layers. Those 33 differed by a median 3% of the mean reaction energy (0.04 eV), and four by over 10%. On the same structures and one k-point, VASP differed from our DFT code by a mean 0.7% in both 173 reaction energies (0.01 eV) and 100 removal energies (0.03 eV).", "lowest_structure_in_r²SCAN+rVV10": "The added atoms lie on the surface, and break none of its back bonds.", "reaction_energies_eV (negative is downhill)": [{"reaction": "NH₂(surface) + HBr(g) → Br(surface) + NH₃(g)", "mean_from_the_starting_surface": {"r²SCAN+rVV10": -0.62, "RPBE": -0.52, "rev-vdW-DF2": -0.57, "HSE06": -0.6}, "methods_on_its_sign": "they agree", "mean_from_4_to_6_in_the_cell": {"r²SCAN+rVV10": -0.15, "RPBE": -0.02, "rev-vdW-DF2": -0.1, "HSE06": -0.1}}, {"reaction": "NH₂(surface) + 1/2 Br₂(g) → Br(surface) + 1/2 N₂(g) + H₂(g)", "mean_from_the_starting_surface": {"r²SCAN+rVV10": -0.15, "RPBE": -0.19, "rev-vdW-DF2": -0.17, "HSE06": -0.03}, "methods_on_its_sign": "too near zero to tell"}], "taking_off_an_atom": {"about": "The energy to take one atom of the surface into the gas, alone or with ligands from within 5 Å. PET-MAD-S ranked up to 12 unlike atoms that have enough within that reach, mostly with only their own and the nearest others, and DFT relaxed what the easiest of those left behind. That had no further search, so each value is an upper bound on its reaction's energy in this cell. A lone atom was taken from a modified site. Bonds and moves are net changes, since a like atom can drop into the hole. Only these products were tried.", "from_this_surface": [{"leaves_as": "AlBr₃(g)", "its_unpaired_electrons_in_r²SCAN+rVV10": 0, "energy_eV": {"r²SCAN+rVV10": 4.64, "RPBE": 2.14, "rev-vdW-DF2": 4.18, "HSE06": 3.68}, "methods_on_the_sign": "they agree", "bonds_cut": {"Al–Br": 2, "Al–N": 3}, "net_bonds_gained_by_the_rest": {"Al–Br": 1, "Al–N": 1}, "its_ligands": "It had 1 of its 3 ligands, and took 2 from other atoms.", "atoms_tried": 3, "largest_move_of_the_rest_Å": 1.52}]}, "the_modified_layer": {"about": "All in r²SCAN+rVV10, as means over each group. For the surface's own atoms, two numbers are the values before and after the modification. Bonds are judged by distance. A back bond joins two of the starting surface's atoms, other than H and terminal groups, and counts as broken once it's 25% longer or another atom has gone into it. ICOHP (more negative for a stronger covalent bond, and not a bond energy) and the bond order ICOBI come from our DFT code's own, still provisional projection, and compare only between bonds of the same elements. Bader's charges are left out where their basins are in doubt. Löwdin's depend on the projection, and show only trends.", "added_atoms": [{"atoms": "6 Br, bonded to 1 Al", "height_over_those_Å": 2.2, "Bader_charge_e": -0.79, "Löwdin_charge_e": -0.23, "Br–Al": {"length_Å": 2.292, "ICOHP_eV": -6.7, "ICOBI": 0.88}}], "lowest_and_highest_added_atom_over_the_starting_top_Å": [-0.35, -0.24], "mean_distance_to_the_nearest_like_added_atom_Å": {"Br": 3.24}, "the_surface's_atoms": [{"atoms": "6 Al, bonded to 1 Br of the added atoms", "rise_Å": 0.0, "Bader_charge_e": [2.51, 2.47], "change_of_Löwdin_charge_e": -0.14, "back_bonds_an_atom": {"before": 3.0, "kept": 3.0}, "kept_back_bonds": {"to": "N", "length_Å": [1.898, 1.892], "ICOHP_eV": [-5.41, -5.31], "ICOBI": [0.58, 0.581]}}], "broken_back_bonds_in_the_cell": 0}, "levels_eV": {"about": "The edges are the highest filled and lowest empty levels on the mesh, from the vacuum over the top face. The whole slab's are often states of its untreated back, so the upper half's take only levels with a third or more of their weight above about the starting slab's middle, and can jump by 1 eV or more as a level crosses that share. They are a thin slab's, which may be surface states, and aren't the bulk's ionisation energy or electron affinity.", "edges": {"r²SCAN+rVV10": {"before": {"whole_slab": [-5.29, -1.14], "upper_half": [-5.29, -1.14]}, "after": {"whole_slab": [-6.22, -3.42], "upper_half": [-6.22, -2.89]}}, "HSE06": {"before": {"whole_slab": [-5.93, -1.02], "upper_half": [-5.93, -1.02]}, "after": {"whole_slab": [-6.67, -3.33], "upper_half": [-6.67, -2.76]}}}, "rise_of_the_vacuum_level_over_the_held_atoms'_potential": {"r²SCAN+rVV10": 2.34, "RPBE": 2.21, "rev-vdW-DF2": 2.21, "HSE06": 2.36}}, "other_structures": {"others_that_r²SCAN+rVV10_relaxed_to_within_0.01_to_0.2_eV_a_cell": 0, "some_with_other_sites_or_bonds (which needn't be the next lowest)": [{"r²SCAN+rVV10_energy_above_this_one_eV_a_cell": 1.04, "added_atoms": "6 Br bonded to 1 Al. Broken bonds of the surface's own: 2. New ones: 2."}]}, "structure": {"about": "Relaxed in r²SCAN+rVV10, in Cartesian Å, and without its 96 deepest atoms.", "cell": [[10.556, 0.0, 0.0], [-4.685, 8.773, 0.0], [0.0, 0.0, 34.0]], "added": ["Br 2.96 4.34 15.80", "Br -2.12 7.26 15.79", "Br 8.05 1.40 15.79", "Br 0.66 2.07 15.68", "Br 6.13 4.99 15.68", "Br 1.05 7.92 15.68"], "others": ["H 4.24 1.95 14.44", "H -0.84 4.88 14.44", "H 4.63 7.80 14.44", "H 6.98 3.41 14.30", "H 1.50 0.48 14.30", "H 1.90 6.33 14.30", "Al 5.70 5.80 13.57", "Al 0.23 2.88 13.57", "Al 0.62 8.72 13.57", "Al 2.92 4.41 13.52", "Al -2.16 7.33 13.52", "Al 8.01 1.48 13.52", "N 4.80 7.48 13.47", "N -0.67 4.56 13.47", "N 4.41 1.63 13.47", "N 7.13 3.12 13.32", "N 1.66 0.20 13.32", "N 2.05 6.05 13.32", "N 4.58 4.59 12.62", "N -3.23 6.06 12.62", "N 1.85 3.14 12.62", "N 9.66 1.67 12.62", "N -0.50 7.52 12.62", "N 6.93 0.21 12.62", "Al 5.45 2.94 12.58", "Al -2.34 4.41 12.58", "Al 2.74 1.49 12.58", "Al 10.53 0.01 12.58", "Al 0.37 5.86 12.58", "Al 3.14 7.34 12.58"]}, "beyond_DFT": {"method": "The RPA is exact exchange and the random-phase approximation's correlation on PBEsol's orbitals, in our DFT code, as single points without spin on the r²SCAN+rVV10 structures, and rSE adds renormalised single excitations. The slabs have one shifted k-point, or 2×2 where that needed a large correction, and 10 Å or more of vacuum, and the response a cutoff of 200 eV, with our DFT code's own corrections for the mesh and that cutoff. A 2×2 mesh moved three such energies by at most 2%, and six with large corrections by 1 to 22% (about 0.02 eV at most). 400 eV moved three on Si(100) by about 1%. These values haven't been checked against measurements.", "k_mesh": "1×1", "reaction": "NH₂(surface) + HBr(g) → Br(surface) + NH₃(g)", "mean_from_the_starting_surface_eV": {"RPA": -0.64, "RPA+rSE": -0.63}}, "run_times": ["r²SCAN+rVV10 relaxation of the starting surface in our DFT code, with other functionals' single points (144 atoms): 499 s on 16 vCPUs (AMD EPYC).", "r²SCAN+rVV10 relaxations of a gas in our DFT code, with other functionals' single points, 6 runs (2 to 4 atoms): 29 to 321 s each on 8 vCPUs (AMD EPYC).", "relaxations with the treatment undone, on the learned potential PET-MAD-S (1.6): 670 s on 16 vCPUs (Intel Xeon).", "HSE06 single points in our DFT code, from r²SCAN+rVV10's states (144 atoms): 369 s on 32 vCPUs (Intel Xeon).", "basin hopping on the learned potentials PET-MAD-XS and PET-MAD-S (1.6), 2 runs (132 atoms): 2,592 to 4,812 s each on 16 vCPUs (Intel Xeon).", "r²SCAN+rVV10 relaxations of a coverage's candidates in our DFT code, with other functionals' single points (132 atoms): 702 s on 16 vCPUs (AMD EPYC).", "relaxations with a learned potential, and not DFT, 2 runs (132 atoms): 1 s each on one shared H100.", "r²SCAN+rVV10 relaxations of the surfaces that products leave behind, in our DFT code, with other functionals' single points (128 atoms): 412 s on 16 vCPUs (Intel Xeon).", "HSE06 single points in our DFT code, from r²SCAN+rVV10's states (132 atoms): 47 s on one H100.", "the RPA on PBEsol's orbitals, in our DFT code, 2 runs (132 to 144 atoms): 41 to 50 s each on one H100.", "the RPA on PBEsol's orbitals, in our DFT code, 2 runs (2 to 4 atoms): 11 to 13 s each on one H200."]}